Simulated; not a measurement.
{"material": "amorphous SiO₂/largely crystalline HfO₂ with an oxide layer of 75% Sr and 25% Sc", "family": "dipole layers between amorphous silica and largely crystalline hafnia", "design": {"dopant": "Sc", "codopant": "Sr", "share": 75}, "added_cations_1e14_per_cm2": {"Sc": 1.81, "Sr": 5.44}, "method": "Learned potentials made this structure. NEP89 quenched the two films, and PET-MAD relaxed them, and then, with every mass set to 25 u, melted the middle of the stack at 5000 K, held it at 3200 K for 4.5 ps, cooled it to 1400 K in 9 ps and then to 100 K, and relaxed it. r²SCAN at 500 eV (PAW, Γ point, dipole correction) then relaxed it for up to 12 steps, towards 0.12 eV/Å. Atoms tagged 0 stayed where the potentials put them, and those tagged 2 moved as one body. The undoped stacks' and crystalline oxides' values were calculated beforehand in the DFT code, with the same PAW files. A threshold shift is the vacuum step of a blank, which is the same stack with a layer of HfO₂, less this stack's.", "check_against_measurements": "This method missed its check: for six elements, differences between mean shifts were 0.32 V off, where 0.25 was allowed and predicting no change gives 0.44. That supports a large change's direction, and not its size. The other quantities are unchecked. Measured with Sc alone, in other stacks: −0.05 V for a whole film of its oxide, with fixed charge taken out (Adachi et al., ECS Transactions 11(4), 157, 2007). Measured with Sr alone, in other stacks: the most negative of five caps of unknown dose (Kirsch et al., Applied Physics Letters, 2008), whose shifts were 0.25 to 0.6 V in size (Sivasubramani et al., VLSI Symposium 2007).", "limits": "There is no silicon channel, gate metal or fixed charge, and the layer was put at the interface by hand. The potentials have no explicit long-range electrostatics. PET-MAD's energies favour large dipoles more than r²SCAN's do, so it probably exaggerates differences between layers. The slab's free faces can set its gap. The melt's height is fixed by an assumed volume for each oxide, which the added thickness mostly repeats.", "note": "This is one small glass. Its step scatters from glass to glass by 0.6 to 1.2 V, depending on the layer, so only the mean of many is a prediction. A state's shares are as the DFT code divides it among the atoms, and another division would give other shares.", "zero_of_the_shifts": "The blank only adds HfO₂ to HfO₂, which should shift nothing, yet its vacuum step lies 0.26 ± 0.05 V from that of the stack with no layer, for an unknown cause. So the zero of these shifts is unsure by about that much, and those from the blank were mostly more negative than the measured ones.", "threshold_shift_of_all_cells_V": {"mean": -0.955, "standard_error": 0.077, "cells": 127, "mean_from_the_stack_with_no_layer": -0.691}, "r2SCAN": {"vacuum_step_hafnia_less_silica_eV": -0.472, "slab_gap_eV": 4.234, "highest_filled_state_shares": {"O": 0.96, "Si": 0.0, "Hf": 0.04, "Sr": 0.0, "Sc": 0.0}, "lowest_empty_state_shares": {"O": 0.47, "Si": 0.01, "Hf": 0.48, "Sr": 0.03, "Sc": 0.02}, "threshold_shift_V": -1.098, "largest_force_left_eV_per_angstrom": 0.5, "dopants": {"Sc": {"effective_coordination_number": 4.51, "oxygen_bond_angstrom": 2.04, "share_of_its_oxygens_on_Si": 0.5, "share_of_its_oxygens_on_Hf": 0.7}, "Sr": {"effective_coordination_number": 5.49, "oxygen_bond_angstrom": 2.566, "share_of_its_oxygens_on_Si": 0.52, "share_of_its_oxygens_on_Hf": 0.65}}, "Si_O_Si_bridges": 40, "oxygens_on_one_Si": 16, "O_O_bonds": 0}, "structure_from_the_learned_potentials": {"cell_angstrom": [10.5, 10.5, 29.0], "elements": "O Si Si O O Si Si O O Si O O O O O O Si Si O O O O O Si O O O O O Si O O Si Si Si O O O O O Si O Si O O Si O Si O O O O O O Si Si Si O Si O Si O O O O O Si Si Si O O O O O O O Hf O O Hf Hf O Hf O Hf O O Hf O O O Hf O O Hf O Hf O O Hf O O O O Hf O O O Hf Hf O O O Hf O Hf O Hf O O O Hf O Hf O Hf O O O Hf O O Hf O O Hf O Hf O O O Hf O O Sr O O Sc Sc Sr Sr O Sr Sr O O O O Sr O O", "tags": "01110110100100100000110011110000010110001101001101000110001101001101100012212112121121211212222111121122221221122221211121122112121112212211212211111111111111111", "positions_angstrom": [[3.617, 1.126, 7.42], [8.362, 1.78, 14.785], [8.035, 0.898, 11.944], [8.569, 1.321, 10.467], [2.63, 7.328, 5.594], [6.987, 6.162, 11.812], [1.553, 1.264, 10.818], [6.095, 4.151, 5.83], [7.524, 7.511, 12.579], [1.507, 3.139, 6.216], [9.418, 0.23, 6.047], [1.943, 8.061, 10.118], [2.141, 4.634, 5.977], [0.182, 6.115, 6.039], [5.955, 2.786, 10.166], [10.441, 2.784, 5.884], [6.279, 2.517, 6.021], [1.749, 6.162, 6.37], [7.219, 9.412, 6.899], [8.988, 1.961, 7.97], [0.501, 1.004, 9.616], [8.714, 1.876, 13.13], [2.459, 2.173, 5.32], [8.832, 9.543, 7.0], [3.984, 0.941, 13.195], [4.228, 8.834, 10.869], [9.612, 7.661, 10.979], [2.57, 8.172, 12.841], [9.32, 8.074, 6.604], [2.61, 7.685, 8.689], [4.846, 8.746, 6.36], [6.202, 2.205, 7.62], [6.778, 5.261, 6.821], [8.982, 8.321, 12.345], [9.443, 6.507, 6.975], [9.77, 1.73, 15.627], [6.45, 0.96, 12.173], [1.699, 2.822, 7.811], [9.465, 6.393, 8.607], [7.808, 2.2, 5.569], [2.259, 6.754, 13.71], [5.621, 6.617, 11.014], [3.26, 8.761, 6.137], [0.088, 5.11, 10.614], [5.09, 1.649, 5.304], [9.194, 1.832, 6.345], [2.98, 1.72, 9.988], [2.639, 8.858, 11.381], [9.324, 9.931, 8.499], [8.064, 5.626, 10.752], [3.969, 6.852, 9.003], [2.619, 8.9, 7.615], [6.53, 4.688, 8.321], [1.443, 7.163, 15.053], [3.534, 1.559, 14.594], [3.077, 2.262, 8.447], [6.088, 8.315, 7.266], [6.265, 6.781, 6.776], [9.516, 6.196, 10.221], [7.672, 3.181, 15.357], [3.602, 1.123, 5.789], [1.238, 2.479, 11.754], [8.343, 5.433, 6.476], [1.749, 6.509, 7.977], [8.463, 9.853, 12.1], [9.92, 8.325, 13.594], [5.746, 3.326, 8.698], [9.444, 0.931, 9.164], [5.018, 7.678, 9.994], [5.972, 8.356, 8.899], [3.092, 10.142, 5.287], [4.138, 3.494, 8.547], [6.078, 1.13, 17.784], [0.374, 7.791, 21.69], [0.423, 9.542, 23.645], [6.298, 9.524, 19.863], [1.789, 9.54, 22.17], [4.501, 5.634, 19.464], [4.5, 2.942, 19.288], [7.038, 2.534, 22.188], [5.706, 7.528, 19.535], [5.626, 0.789, 21.7], [5.437, 0.979, 19.634], [1.891, 2.699, 20.047], [9.629, 4.285, 23.28], [1.798, 5.977, 19.975], [8.481, 9.538, 23.71], [0.618, 5.86, 16.429], [5.957, 5.67, 15.304], [8.149, 4.284, 21.902], [2.802, 2.959, 17.352], [7.038, 6.035, 22.188], [3.224, 9.539, 23.704], [8.483, 6.038, 23.71], [1.788, 2.54, 22.167], [1.637, 9.419, 19.998], [1.923, 7.711, 18.864], [4.3, 3.015, 14.931], [4.651, 8.369, 15.861], [7.041, 9.536, 22.184], [7.062, 6.052, 20.11], [4.156, 3.727, 12.202], [5.668, 2.534, 23.661], [5.622, 4.283, 21.702], [1.787, 6.041, 22.17], [2.904, 7.791, 21.886], [7.52, 0.475, 15.1], [8.152, 7.786, 21.897], [9.628, 7.787, 23.28], [0.99, 2.694, 16.426], [5.522, 4.309, 17.349], [5.623, 7.78, 21.701], [8.482, 2.534, 23.714], [9.63, 0.787, 23.279], [5.668, 6.032, 23.661], [2.789, 4.369, 18.961], [0.372, 4.289, 21.688], [1.686, 0.85, 19.359], [0.413, 1.266, 17.971], [4.018, 8.143, 18.539], [0.425, 2.54, 23.646], [6.1, 4.289, 19.405], [0.265, 7.177, 18.007], [4.371, 4.288, 23.282], [5.667, 9.536, 23.651], [4.886, 4.63, 13.795], [9.146, 5.833, 16.121], [2.906, 0.788, 21.884], [6.911, 2.415, 20.07], [4.371, 7.787, 23.282], [6.316, 6.921, 17.696], [3.604, 0.496, 18.769], [7.48, 4.887, 16.424], [2.902, 4.292, 21.886], [0.424, 6.038, 23.646], [3.852, 9.686, 17.138], [0.377, 0.794, 21.688], [4.372, 0.787, 23.281], [0.804, 4.228, 15.206], [7.926, 4.157, 18.27], [8.155, 0.786, 21.893], [4.669, 6.528, 16.622], [3.225, 2.539, 23.697], [3.225, 6.041, 23.701], [10.313, 4.061, 12.881], [6.594, 4.999, 12.823], [3.712, 6.176, 14.286], [4.83, 1.988, 11.562], [4.719, 2.501, 17.051], [2.388, 4.693, 10.686], [9.712, 5.411, 19.606], [1.968, 1.506, 15.001], [8.419, 1.699, 17.977], [0.539, 9.616, 15.127], [2.005, 9.246, 17.19], [1.676, 5.673, 12.724], [1.982, 10.327, 11.474], [4.264, 0.677, 15.794], [5.867, 9.73, 13.994], [2.766, 5.986, 17.385], [0.702, 4.294, 17.88]]}, "structure_after_r2SCAN": {"cell_angstrom": [10.5, 10.5, 29.0], "elements": "O Si Si O O Si Si O O Si O O O O O O Si Si O O O O O Si O O O O O Si O O Si Si Si O O O O O Si O Si O O Si O Si O O O O O O Si Si Si O Si O Si O O O O O Si Si Si O O O O O O O Hf O O Hf Hf O Hf O Hf O O Hf O O O Hf O O Hf O Hf O O Hf O O O O Hf O O O Hf Hf O O O Hf O Hf O Hf O O O Hf O Hf O Hf O O O Hf O O Hf O O Hf O Hf O O O Hf O O Sr O O Sc Sc Sr Sr O Sr Sr O O O O Sr O O", "tags": "01110110100100100000110011110000010110001101001101000110001101001101100012212112121121211212222111121122221221122221211121122112121112212211212211111111111111111", "positions_angstrom": [[3.617, 1.126, 7.42], [8.641, 1.745, 14.616], [8.09, 0.791, 11.884], [8.579, 1.24, 10.422], [2.63, 7.328, 5.594], [6.969, 6.122, 11.797], [1.55, 1.224, 10.796], [6.095, 4.151, 5.83], [7.636, 7.319, 12.698], [1.507, 3.139, 6.216], [9.418, 0.23, 6.047], [1.93, 8.032, 10.115], [2.141, 4.634, 5.977], [0.182, 6.115, 6.039], [5.988, 2.742, 10.132], [10.441, 2.784, 5.884], [6.279, 2.517, 6.021], [1.749, 6.162, 6.37], [7.219, 9.412, 6.899], [8.988, 1.961, 7.97], [0.526, 1.005, 9.561], [9.02, 1.556, 13.002], [2.459, 2.173, 5.32], [8.832, 9.543, 7.0], [4.044, 0.587, 12.935], [4.191, 8.903, 10.78], [9.645, 7.592, 11.018], [2.651, 8.089, 12.796], [9.32, 8.074, 6.604], [2.61, 7.685, 8.689], [4.846, 8.746, 6.36], [6.202, 2.205, 7.62], [6.778, 5.261, 6.821], [8.982, 8.271, 12.348], [9.443, 6.507, 6.975], [9.981, 1.48, 15.525], [6.561, 1.07, 12.234], [1.699, 2.822, 7.811], [9.465, 6.393, 8.607], [7.808, 2.2, 5.569], [2.418, 6.631, 13.616], [5.624, 6.752, 11.091], [3.26, 8.761, 6.137], [0.009, 5.032, 10.634], [5.09, 1.649, 5.304], [9.194, 1.832, 6.345], [2.985, 1.656, 9.958], [2.632, 8.846, 11.364], [9.324, 9.931, 8.499], [7.982, 5.671, 10.647], [3.969, 6.852, 9.003], [2.619, 8.9, 7.615], [6.53, 4.688, 8.321], [1.554, 6.968, 14.938], [3.653, 1.188, 14.355], [3.077, 2.262, 8.447], [6.088, 8.315, 7.266], [6.265, 6.781, 6.776], [9.487, 6.156, 10.216], [8.292, 3.31, 14.817], [3.602, 1.123, 5.789], [1.246, 2.458, 11.704], [8.343, 5.433, 6.476], [1.749, 6.509, 7.977], [8.197, 9.672, 11.969], [9.907, 8.534, 13.576], [5.746, 3.326, 8.698], [9.47, 0.922, 9.135], [5.001, 7.708, 9.989], [5.972, 8.356, 8.899], [3.092, 10.142, 5.287], [4.138, 3.494, 8.547], [6.068, 0.114, 17.536], [0.818, 7.126, 21.439], [0.866, 8.877, 23.394], [6.807, 8.869, 19.682], [2.232, 8.876, 21.919], [4.934, 4.942, 19.013], [4.895, 2.309, 19.08], [7.481, 1.869, 21.938], [6.218, 6.957, 19.286], [6.07, 0.124, 21.449], [5.692, 0.416, 19.471], [2.268, 2.039, 19.799], [10.073, 3.62, 23.03], [2.287, 5.394, 19.755], [8.925, 8.873, 23.459], [0.934, 5.524, 16.288], [5.999, 5.024, 15.306], [8.592, 3.619, 21.651], [3.194, 2.576, 17.102], [7.481, 5.37, 21.937], [3.668, 8.874, 23.454], [8.927, 5.373, 23.459], [2.232, 1.875, 21.916], [2.03, 8.785, 19.827], [2.377, 7.164, 18.623], [4.496, 2.581, 14.692], [5.152, 8.081, 15.664], [7.484, 8.871, 21.933], [7.47, 5.426, 19.867], [4.1, 3.528, 12.093], [6.111, 1.869, 23.41], [6.066, 3.619, 21.451], [2.231, 5.376, 21.919], [3.347, 7.126, 21.635], [7.557, 0.694, 15.14], [8.596, 7.121, 21.646], [10.071, 7.122, 23.029], [1.254, 2.355, 16.314], [6.326, 3.247, 17.12], [6.067, 7.115, 21.45], [8.926, 1.869, 23.463], [10.073, 0.122, 23.028], [6.112, 5.368, 23.41], [3.163, 3.719, 18.832], [0.816, 3.624, 21.438], [1.889, 0.183, 19.155], [0.689, 0.737, 17.719], [4.55, 7.611, 18.282], [0.868, 1.875, 23.395], [6.569, 3.644, 19.134], [0.625, 6.731, 17.948], [4.814, 3.623, 23.031], [6.111, 8.872, 23.4], [4.898, 4.37, 13.686], [9.49, 5.622, 15.998], [3.35, 0.123, 21.633], [7.307, 1.732, 19.74], [4.814, 7.122, 23.031], [6.749, 6.251, 17.417], [3.836, -0.045, 18.739], [7.823, 4.639, 16.333], [3.346, 3.628, 21.635], [0.867, 5.373, 23.396], [4.373, 9.332, 17.03], [0.82, 0.129, 21.437], [4.816, 0.122, 23.03], [1.12, 3.901, 15.086], [8.491, 3.722, 18.049], [8.598, 0.122, 21.643], [4.915, 6.276, 16.398], [3.669, 1.874, 23.446], [3.669, 5.376, 23.451], [10.338, 3.99, 12.945], [6.514, 4.889, 12.678], [3.873, 6.037, 14.186], [4.876, 1.846, 11.468], [5.046, 1.892, 16.75], [2.327, 4.563, 10.607], [10.144, 4.938, 19.447], [2.115, 1.173, 14.819], [8.563, 1.093, 17.601], [0.867, 9.418, 15.159], [2.469, 8.835, 17.131], [1.815, 5.565, 12.631], [1.893, 10.272, 11.455], [4.368, 0.216, 15.505], [6.155, 9.641, 13.866], [3.051, 5.726, 17.079], [1.111, 3.88, 17.738]]}, "run_times": ["melt and quench of 2 cells with the learned potential PET-MAD, 64 runs (161 atoms): 1,983 to 5,101 s each on 4 vCPUs (AMD EPYC, Intel Xeon).", "r²SCAN relaxation, 127 runs (161 atoms): 94 to 748 s each on 16 vCPUs (AMD EPYC, Intel Xeon).", "HSE06 single point, 4 runs (161 atoms): 388 to 964 s each on 16 vCPUs (AMD EPYC, Intel Xeon)."]}